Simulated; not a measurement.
{"formula": "BaSrHfS4", "space_group": "I4mm", "property": "relaxed structure and formation energy", "method": {"name": "r²SCAN+rVV10", "program": "dft"}, "notes": ["The values with spin–orbit coupling rest on a further run, with no atom moved. All the others leave it out.", "The hull is built from a list of measured and predicted phases of these elements, in the same method. Most of those were relaxed by a learned potential and then loosely by DFT, which in a few left the potential's cell as it was.", "In our tests the cohesive energies of 22 transition metals missed by 0.4 eV per atom on average, and a compound carries its elements' errors in proportion.", "A label such as S1 counts that element's sites, in the structure's order.", "Our list of phases has no other structure of this formula, so none was compared."], "caution": "Some of these results are doubtful; see the notes after them.", "values": {"formation_energy_eV_per_atom": -2.185, "energy_above_hull_meV_per_atom": 72, "cohesive_energy_eV_per_atom": 5.49, "band_gap_eV": 1.01, "gap_is_direct": false, "least_direct_gap_eV": 1.25, "density_g_per_cm3": 4.78, "volume_Å3_per_atom": 26.41, "magnetic_order": "none", "formation_energy_with_spin_orbit_eV_per_atom": -2.184, "band_gap_with_spin_orbit_eV": 1.0, "least_direct_gap_with_spin_orbit_eV": 1.18, "dimensions_of_bonding": 3, "is_polar": true, "nearest_neighbours_Å": {"Hf–S": 2.45, "Sr–S": 2.95, "Ba–S": 2.99}, "neighbours": {"Ba": "9 S (1 at 2.99, 4 at 3.31 and 4 at 3.49 Å)", "Sr": "9 S (1 at 2.95, 4 at 3.25 and 4 at 3.48 Å)", "Hf": "6 S (4 at 2.45, 1 at 2.53 and 1 at 2.57 Å) [HfS₆ octahedron]", "S1": "1 Hf at 2.57 Å, 1 Sr at 2.95 Å and 4 Ba at 3.49 Å", "S2": "1 Hf at 2.53 Å, 1 Ba at 2.99 Å and 4 Sr at 3.48 Å", "S3": "2 Hf at 2.45 Å (178° apart), 2 Sr at 3.25 Å and 2 Ba at 3.31 Å"}, "lowest_mixture_of_other_formulas": [{"formula": "BaHfS3", "space_group": "Pnma", "share_of_atoms": 0.714, "formation_energy_eV_per_atom": -2.164, "structure_is_from": "the Materials Project"}, {"formula": "SrS", "space_group": "Fm-3m", "share_of_atoms": 0.286, "formation_energy_eV_per_atom": -2.489, "structure_is_from": "the Materials Project"}], "energy_above_that_mixture_meV_per_atom": 72}, "structure": {"cell": {"a": 4.899, "c": 15.404}, "sites": [["Ba", "2a", 0, 0, 0], ["Sr", "2a", 0, 0, 0.2834], ["Hf", "2a", 0, 0, 0.6419], ["S", "2a", 0, 0, 0.475], ["S", "2a", 0, 0, 0.806], ["S", "4b", 0, 0.5, 0.1449]], "relaxed_in": "r²SCAN+rVV10", "before_relaxation": {"source": "a calculated one from the Alexandria database", "space_group": "I4mm", "cell": {"a": 4.942, "c": 15.494}, "sites": [["Ba", "2a", 0, 0, 0], ["Sr", "2a", 0, 0, 0.2836], ["Hf", "2a", 0, 0, 0.6421], ["S", "2a", 0, 0, 0.4752], ["S", "2a", 0, 0, 0.8054], ["S", "4b", 0, 0.5, 0.1451]]}}, "notes_on_the_results": {"notes": ["A learned potential took the relaxation's first steps, and DFT finished it. Its relaxation looked for no distortion of lower symmetry, except any that an order of spins or orbitals brings. A separate calculation of its harmonic phonons, in the same method, gave an imaginary mode. That may mean that the crystal would distort at 0 K. These values are for the structure as given.", "Through its 9 S, Ba shares faces with 4 Ba, 1 Sr and 4 Hf, edges with 4 Sr, and corners with 4 Ba, 4 Sr and 1 Hf. Through its 9 S, Sr shares faces with 1 Ba, 4 Sr and 4 Hf, edges with 4 Ba, and corners with 4 Ba, 4 Sr and 1 Hf. Through its 6 S, Hf shares faces with 4 Ba and 4 Sr, and corners with 1 Ba, 1 Sr and 4 Hf (Hf–S–Hf 178°).", "The formation energy is relative to bcc Ba, fcc Sr (ferromagnetic in r²SCAN+rVV10, unlike the real metal; the moments lower that metal by about 8 meV per Sr atom), hcp Hf and orthorhombic S₈.", "No moments survive from a start with parallel spins.", "The band gap is indirect, from the zone-boundary point k = (0.5, 0.5, 0) to Γ. The least direct gap lies at Γ. Here k is in the reciprocal axes of the conventional cell.", "At its size, the gap in r²SCAN+rVV10 is typically 20 to 40% too narrow, by our tests, and can be under half the real one."], "on_the_method": {"known_error": "On compounds with a large volume per atom in our tests, it missed measured formation enthalpies by 0.06 eV per atom and volumes by 1.7% on average. Its competing phases and elements may have used any of our builds. Put on one zero, their energies agreed within 0.13 meV per atom in nine of ten, but about one magnetic run in fifty ended in another state."}}, "run_times": {"relaxation_and_ground_state": ["The learned potential PET-MAD, first guess at the structure, which DFT may not use (7 atoms): 13 s on 4 vCPUs (Intel Xeon).", "r²SCAN+rVV10 single point, 3 runs (7 atoms): from 7 s (32 k-points) to 12 s (75 k-points, spin-polarised) on 4 vCPUs (AMD EPYC), summing to 30 s.", "r²SCAN+rVV10 relaxation (7 atoms, 75 k-points, 6 steps): 16 s on 4 vCPUs (AMD EPYC).", "r²SCAN+rVV10 single point with band energies, 4 runs (7 atoms, 75 k-points): from 8 s (bands at 14 k-points) to 15 s (bands at 39 k-points) on 4 vCPUs, summing to 40 s.", "r²SCAN+rVV10+SOC single point with band energies (7 atoms, 32 k-points, bands at 8 k-points): 16 s on 4 vCPUs (AMD EPYC).", "Together these used 7.7 vCPU-minutes."]}}